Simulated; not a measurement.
{"formula": "C5H5CuN3O5", "space_group": "Pnma", "property": "magnetic ground state among collinear orders", "method": {"name": "r²SCAN+rVV10", "program": "dft", "known_error": "On insulators without a U in our tests, it told rightly whether a magnet has a net moment or is an antiferromagnet in 124 of 135, missed measured ordered moments by 0.4 μB on average, and gave an order to 9 of 22 that really have none. Its competing phases and elements may have used any of our builds. Put on one zero, their energies agreed within 0.13 meV per atom in nine of ten, but about one magnetic run in fifty ended in another state."}, "notes": ["The moments are spins alone, and a site's is that within a sphere whose radius is about 0.4 of its atom's shortest bond.", "A label such as O3 counts that element's sites, in the structure's order.", "Without a U, the gap in r²SCAN+rVV10 of a compound with moments on an open d shell can be several times too narrow."], "caution": "Some of these results are doubtful; see the notes after them.", "structure": {"cell": {"a": 7.657, "b": 6.66, "c": 14.728}, "sites": [["Cu", "4c", 0.1162, 0.25, 0.1796], ["C", "4c", 0.2837, 0.25, 0.3598], ["C", "8d", 0.0685, 0.6462, 0.2608], ["C", "8d", 0.1294, 0.6459, 0.1075], ["O", "4c", 0.0192, 0.25, 0.5317], ["O", "4c", 0.2361, 0.25, 0.9574], ["O", "4c", 0.2959, 0.25, 0.2741], ["O", "4c", 0.3607, 0.25, 0.0905], ["O", "4c", 0.418, 0.25, 0.4088], ["N", "4c", 0.3717, 0.25, 0.0041], ["N", "8d", 0.1017, 0.5449, 0.1841], ["H", "4c", 0.1553, 0.25, 0.3933], ["H", "8d", 0.0421, 0.5627, 0.3224], ["H", "8d", 0.1515, 0.5612, 0.046]], "relaxed_in": "r²SCAN+rVV10", "starting_structure": "a measured one from the Crystallography Open Database"}, "values": {"magnetic_order": "antiferromagnetic", "kind_of_order_is_decided_in_this_method": true, "net_moment_μB_per_formula_unit": 0.0, "site_moments_μB": {"Cu": [0.66, -0.66], "O3": [0.05, -0.05], "O5": [0.07, -0.07], "N2": [0.05, -0.05]}, "list_of_orders": [{"order": "the ground state's order (spins opposed in none of the Cu–Cu pairs at 4.35 Å, half at 6.50 Å and all at 6.66 Å)", "energy_meV_per_magnetic_atom": -2.0}, {"order": "spins opposed in none of the Cu–Cu pairs at 4.35 Å, all at 6.50 Å and none at 6.66 Å", "energy_meV_per_magnetic_atom": -0.2}, {"order": "parallel spins", "energy_meV_per_magnetic_atom": 0}, {"order": "spins opposed in half of the Cu–Cu pairs at 4.35 Å, half at 6.50 Å and all at 6.66 Å", "energy_meV_per_magnetic_atom": 0.8}, {"order": "spins opposed in all of the Cu–Cu pairs at 4.35 Å, half at 6.50 Å and all at 6.66 Å", "energy_meV_per_magnetic_atom": 3.5}]}, "ground_state": {"method": "r²SCAN+rVV10", "program": "dft", "energy_above_hull_meV_per_atom": 424}, "notes_on_the_results": {"notes": ["By their coarse meshes of k-points, the list's energies can be several meV off.", "Spins are parallel out to 4.35 Å, and opposed in half of the Cu–Cu pairs at 6.50 Å and in all at 6.66 Å. The spins form (010) layers 3.3 Å apart, two up and two down. The pairs that O bridges at over 140° are Cu–O–Cu at 4.35 Å (150°), all parallel.", "This is the lowest state found from 11 collinear starts. The list's distances and energies, per Cu, are from rougher runs with fewer k-points, on the structure relaxed from parallel spins. With the two compared states relaxed and with the full k-points, this state lies 2.0 meV per Cu below parallel spins. The list leaves out further states, from +2.7 up."]}}